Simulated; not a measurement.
{"formula": "CdZnTe2", "space_group": "Cm", "property": "point defect", "of": {"defect": "interstitial H"}, "method": {"name": "DD-RSH-CAM supercell at one k-point, with the atoms held where r²SCAN+rVV10 left them after a search in PBEsol, and corrected for its size", "program": "VASP 6.6.1, with our DFT code for the band gap and the permittivities, and pydefect 0.10.1 for the correction", "known_error": "Hydrogen's levels were 0.13 eV from measured ones on average in eight semiconductors."}, "notes": ["Charges from +1 to −1 were calculated, in a supercell of 48 atoms whose images lie 10.6 Å apart. There, at one mean-value k-point, away from Γ, VASP relaxed eleven defect structures with PBEsol, and then, with r²SCAN+rVV10, the best at each charge that the defect held. A relaxation stops, often at its first step in the second functional, once it is predicted to gain under 4 meV more in the first or 8 meV in the second, and that gain is counted. One that runs out of steps may have up to 50 meV left. The size correction (after Kumagai and Oba) uses a static permittivity of 10.0 to 10.6 by axis.", "VASP then ran DD-RSH-CAM on four of the defect's structures and on the perfect cell, with the atoms held. Those are the states that were stable in r²SCAN or might become so, and the hybrid hasn't tested any other charge. The valence-band top is the perfect cell's highest level, moved by r²SCAN's step from its k-point to the true top, and the gap of 2.3 eV is DD-RSH-CAM's by our DFT code. These values leave out spin–orbit coupling, which narrows the ground state's gap by 0.25 eV. DD-RSH-CAM's share of exact exchange falls from 100% at short range to 13% at long range, which is the inverse of the crystal's electronic permittivity, and is half way between at 0.4 Å.", "Only its likeliest places were calculated, so a lower one may have been missed. Only the nearest neighbours are listed, so longer bonds may be left out.", "The remaining notes are on the crystal's structure and ground state.", "The gap in r²SCAN+rVV10 is typically 20 to 30% too narrow, by our tests.", "With spin–orbit coupling a gap in r²SCAN+rVV10 is usually too narrow, so it needn't be nearer the real one than the gap without."], "values": {"host_band_gap_eV": 2.29, "stable_charges": [1, -1], "transition_levels": [{"charges": "+1/-1", "above_valence_band_eV": 1.18, "below_conduction_band_eV": 1.1}]}, "structure": {"cell": {"a": 16.469, "b": 4.433, "c": 7.714, "beta": 117.39}, "sites": [["Cd", "2a", 0, 0, 0], ["Cd", "2a", 0.2414, 0, 0.9093], ["Zn", "2a", 0.4921, 0, 0.4873], ["Zn", "2a", 0.7496, 0, 0.4172], ["Te", "2a", 0.0501, 0, 0.6985], ["Te", "2a", 0.3097, 0, 0.3185], ["Te", "2a", 0.5676, 0, 0.248], ["Te", "2a", 0.8088, 0, 0.7966]], "relaxed_in": "r²SCAN+rVV10", "starting_structure": "a calculated one from the Alexandria database"}, "ground_state": {"method": "r²SCAN+rVV10", "program": "our DFT code", "energy_above_hull_meV_per_atom": 19, "magnetic_order": "none"}, "notes_on_the_results": {"notes": ["As the Fermi level rises through the gap, the defect's charge goes from +1 to −1. (+1/−1) lies 1.18 eV above the valence-band top and 1.10 eV below the conduction-band bottom. It takes more than one electron at once (negative U), and there the charge 0 lies 0.39 eV higher.", "Counting from the valence-band top, the study from r²SCAN+rVV10's energies, in HSE06's gap of 1.8 eV, has (+1/−1) at 0.83 eV. That puts (+1/−1) 1.01 eV below HSE06's conduction-band bottom.", "At a charge of +1, it has 1 Te at 1.70 Å. At a charge of −1, it has 1 Zn at 1.57 Å, and one Zn atom has moved 1.2 Å towards it.", "The remaining notes are on the crystal's structure and ground state.", "Another structure of this formula, one from the Materials Project in space group I-42d, lies 15 meV per atom below the crystal."]}, "run_times": {"this_property": ["Our DFT code, r²SCAN DFPT permittivity and Born charges with their ground state (8 atoms, 96 k-points, 450-point k-mesh for the density and further k-points of its own for the field's response): 2.1 min on 16 vCPUs (AMD EPYC).", "Our DFT code, RPA@r²SCAN dielectric matrix at one q-point with its ground state (8 atoms, 3 k-points, 1,043 empty bands, 150 eV screening cutoff): 31 s on 16 vCPUs (AMD EPYC).", "Our DFT code, DD-RSH-CAM single point (8 atoms, 72 k-points): 2.4 min on 16 vCPUs (AMD EPYC).", "Our DFT code, r²SCAN single point, 2 runs (8 atoms): 11 s (45 k-points) and 26 s (160 k-points) on 4 vCPUs (AMD EPYC).", "Our DFT code, r²SCAN single point with band energies, 2 runs (8 atoms, 45 k-points): 12 s (bands at 5 k-points) and 32 s (bands at 92 k-points) on 4 vCPUs (AMD EPYC).", "Our DFT code, HSE06 single point (8 atoms, 72 k-points): 2.5 min on 16 vCPUs (AMD EPYC).", "Our DFT code, r²SCAN single point with band energies (8 atoms, 80 k-points, bands at 4 k-points): 19 s on 4 vCPUs (AMD EPYC).", "Our DFT code, r²SCAN DFPT Γ-point phonons, permittivity and Born charges with their ground state (8 atoms, 96 k-points, 450-point k-mesh for the density and further k-points of its own for the field's response): 2.1 min on 16 vCPUs (AMD EPYC).", "pydefect, finite-size charge corrections, 17 runs: 2 to 3 s each on 4 vCPUs (AMD EPYC), summing to 39 s.", "Its runs, timed or not, include those on the perfect crystal, and the semilocal search for the defect's structures."]}}